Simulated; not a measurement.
{"formula": "Y2Ti2O7", "space_group": "Fd-3m", "property": "relaxed structure and ground state", "method": {"name": "PBE+D3", "program": "dft", "in_general": "The crystal is relaxed with density functional theory in a plane-wave PAW code, using PBE+D3, with spin. That is PBE, a GGA functional, with the D3(BJ) correction for dispersion forces. DFT starts from a learned potential's guess (PET-MAD or PET-OMat) where that lies near the starting structure, and from the starting structure too where the guess goes far. A few collinear magnetic orders are tried wherever a moment survives, and the relaxation keeps the starting symmetry unless such an order lowers it. All this is at 0 K, for perfectly ordered crystals, without zero-point energy, spin–orbit coupling or a Hubbard U."}, "structure": {"origin_choice": 2, "cell": {"a": 10.095}, "sites": [["Y", "16c", 0, 0, 0], ["Ti", "16d", 0.5, 0.5, 0.5], ["O", "8a", 0.125, 0.125, 0.125], ["O", "48f", 0.4198, 0.125, 0.125]], "relaxed_in": "PBE+D3", "starting_structure": "a measured one from the Crystallography Open Database", "before_relaxation": {"space_group": "Fd-3m", "origin_choice": 2, "cell": {"a": 10.099}, "sites": [["Y", "16c", 0, 0, 0], ["Ti", "16d", 0.5, 0.5, 0.5], ["O", "8a", 0.125, 0.125, 0.125], ["O", "48f", 0.4247, 0.125, 0.125]]}}, "values": {"volume_Å3_per_atom": 11.69, "density_g_per_cm3": 4.98, "formation_energy_eV_per_atom": -3.396, "band_gap_eV": 2.86, "least_direct_gap_eV": 2.86, "magnetic_order": "none"}, "measured": ["Measured at 293 K: a = 10.099 Å (Chtoun et al., European Journal of Solid State and Inorganic Chemistry 34, 553, 1997; COD 4030878). The relaxed volume is 0.1% smaller. In the measured cell, the relaxed fractional coordinates put every atom within 0.05 Å of its measured place."], "notes_on_the_results": {"notes": ["Relaxed Y₂Ti₂O₇: space group Fd-3m, 22 atoms in the primitive cell, 11.69 Å³ per atom, 4.98 g/cm³", "Neighbours: Y has 8 O (2 at 2.19 and 6 at 2.47 Å, the nearest two 180° apart). Ti has 6 O at 1.96 Å [TiO₆ octahedron, angles 83 to 97°]. O1 has 4 Y at 2.19 Å. O2 has 2 Ti at 1.96 Å (131° apart) and 2 Y at 2.47 Å. The shortest Y–Y distance is 3.57 Å, Y–Ti 3.57 Å and Ti–Ti 3.57 Å.", "Formation energy: −3.396 eV per atom, from hcp Y (space group P6_3/mmc), ω-Ti (space group P6/mmm; PBE+D3 puts this form 15 meV per atom lower than hcp Ti) and O₂ molecules.", "Magnetism: no moments survive from a start with parallel spins.", "Band gap (PBE+D3): 2.86 eV, direct, at Γ. The valence bands are as high at X, to within 0.01 eV."]}, "run_times": {"this_calculation": ["PBE+D3 single point, 2 runs (22 atoms): 9 s (6×6×6 k-mesh) and 27 s (4×4×4 k-mesh, spin-polarised) on 4 vCPUs (Intel Xeon).", "PBE+D3 relaxation (22 atoms, 4×4×4 k-mesh, 4 steps): 37 s on 4 vCPUs (Intel Xeon).", "PBE+D3 single point with band energies, 2 runs (22 atoms, 4×4×4 k-mesh): 8 s (bands at 5 k-points) and 18 s (bands at 20 k-points) on 4 vCPUs (Intel Xeon).", "s-dftd3, D3 dispersion energies at several volumes (22 atoms): 1 s on 4 vCPUs (AMD EPYC).", "Together these used 6.7 vCPU-minutes."]}}